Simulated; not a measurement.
{"formula": "ZrFe4In", "space_group": "F-43m", "property": "plasma frequency and Fermi velocity", "method": {"name": "r²SCAN", "program": "The DFT code and BoltzTraP2 26.3.1", "known_error": "In our tests on 28 metals, its plasma frequencies missed the measured ones by 13% in the median and were mostly too high, most of all in the magnets Fe and FeSn, at 1.7 and 2.6 times the measured."}, "notes": ["BoltzTraP2 interpolated the bands from 195 irreducible k-points. The sums over the Fermi surface are at 300 K, without spin–orbit coupling. The plasma frequency is Drude's, unscreened. All electrons are taken to have one mean free path λ, which isn't calculated. Correlations that make electrons heavier are left out.", "These are the figures of the magnetic order that is given, and can change much with that order.", "The remaining notes are on the crystal's structure and ground state.", "r²SCAN puts the magnetic metals Cr, Fe and Co too low in energy beside many of their compounds, so one that has been made can seem unstable, most of all where that element is among its competing phases.", "r²SCAN can give a metal moments that are too large, or that the real one lacks, and can choose the wrong order."], "values": {"plasma_frequency_eV": 2.81, "rms_fermi_velocity_1e5_m_per_s": 2.13, "resistivity_times_mean_free_path_1e-16_ohm_m2": 16.3, "spin_polarisation_of_current_percent": 39}, "structure": {"cell": {"a": 7.077}, "sites": [["Zr", "4a", 0, 0, 0], ["Fe", "16e", 0.6264, 0.6264, 0.6264], ["In", "4c", 0.25, 0.25, 0.25]], "relaxed_in": "r²SCAN", "starting_structure": "a calculated one from the Alexandria database"}, "ground_state": {"method": "r²SCAN", "program": "dft", "energy_above_hull_meV_per_atom": 43, "magnetic_order": "ferrimagnetic"}, "notes_on_the_results": {"notes": ["The mean plasma frequency is 2.35 eV for the majority spin and 1.55 eV for the minority spin, which add in squares. In these sums the two spins have 0.22 and 0.76 states per eV and atom, with root-mean-square velocities of 3.73 and 1.34 × 10⁵ m/s. With one relaxation time, the current's spin polarisation is 39%, in favour of the majority spin."]}, "run_times": {"this_property": ["r²SCAN single point with band energies, 2 runs (6 atoms, 1,024 k-points, spin-polarised): 19 s (bands at 35 k-points) and 24 s (bands at 84 k-points) on 4 vCPUs (AMD EPYC).", "r²SCAN single point with band energies, 3 runs (6 atoms, 1,024 k-points, spin-polarised): from 14 s (bands at 195 k-points) to 21 s (bands at 320 k-points) on 16 vCPUs (AMD EPYC), summing to 56 s.", "BoltzTraP2, band interpolation and Boltzmann transport, 3 runs (6 atoms, 9 bands): from 6 s (35 irreducible k-points) to 7 s (195 irreducible k-points) on 4 vCPUs (Intel Xeon), summing to 20 s.", "Together these used 19 vCPU-minutes."]}}